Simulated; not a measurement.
{"property": "hyperfine couplings of a paramagnetic defect, as ESR and ENDOR would see them", "host": "diamond", "formula": "C", "defect": "Mg on a site of C next to O on a site of C", "symbol": "Mg_C–O_C", "charge": 0, "spin_S": "1", "method": "Every coupling is calculated by DFT, and not measured, in the plane-wave PAW program VASP 6.6.1 (a patched build), with the tensors as in Szász, Hornos, Marsman and Gali (Phys. Rev. B 88, 075202). Each is under its method's name: the screened hybrid HSE06; DD-PBE0, an unscreened hybrid with a share of 1/ε∞ = 0.173 of exact exchange (with ε∞ from r²SCAN in our DFT code); the meta-GGA r²SCAN; or the GGA PBEsol. With less exact exchange a trapped carrier tends to spread further. The cell has 216 sites, on r²SCAN's lattice from our DFT code, with the Γ point alone, a cutoff of 405 eV and the PAW files C, Mg_pv and O. The starting structure and the spin came from an earlier search over sites, shapes and spins, in r²SCAN and HSE06 in our DFT code. HSE06 relaxed it at that spin, aiming at forces under 0.05 eV/Å. Each method was then made self-consistent at that one structure and spin, from HSE06's orbitals. The contact term includes VASP's perturbative term for the core's polarisation at C and O, which VASP finds with a GGA's potential in every method. It leaves out the frozen core's polarisation at Mg. The calculation is scalar-relativistic, with no spin–orbit coupling, and so has no g shift and no orbital term. It has no vibrations either. Nuclear spins, moments and abundances are from EasySpin's table, after Stone (IAEA INDC(NDS)-0658 and 0650).", "lab_check": "For nuclei other than transition-metal guests' own, the method passed its check against 73 measured couplings of 45 centres: HSE06's median error in a coupling's size was 7%, with 65 within 30%. DD-PBE0's was 7%, r²SCAN's 10% and PBEsol's 19%. HSE06's median error in 16 measured quadrupole couplings' sizes was 8%, and 58 of 71 centres had the point group of their source's model. Signs weren't checked, and many of the measured values were read from abstracts or from others' tables. Another 8 measured centres have no finished calculation.", "known_error": "In tests in HSE06 on a few centres, the largest coupling of the atom with the most spin changed by up to 7% in a cell twice as large (5 centres, in SiC, AlN, Si₃N₄ and HfO₂), by up to 3% with a higher cutoff and finer grids (9 centres), and by under 1% when relaxed further (10). In the first two of those tests, weaker couplings changed by up to 11% and 6%. All of those were at the Γ point. For five more centres in smaller cells of InGaZnO₄, In₂O₃ and ZnO, three of them at a mean-value point, the higher cutoff and finer grids changed none by over 4%. In narrower gaps the spin reaches further, and the errors are larger: for Se⁺ in Si, in PBEsol, 512 sites on a mesh changed the nearest Si's coupling by about 20%, and a weaker one by over a factor of two. Each PAW file was tested on a few small radicals or free ions, against all-electron X2C in PySCF in the same functional, with the coupling's operator by our own code. Each isotope below has VASP's error in a for the worst test with s-like spin, and for the worst with pure p or d spin, whose a comes from polarisation alone, where there was such a test. Those errors are percentages of the all-electron HSE06 value, and a positive one lies on the side away from zero. With p or d spin, much of r²SCAN's and PBEsol's difference from HSE06 in a is this error in the core's treatment, so b and the atoms' spins compare the functionals more fairly. The field gradients weren't tested in that way. Quadrupole couplings of B, Zn, Ga, Ge and In may be somewhat off. Searching 61 defects again, with three times the random moves, found a lower state at 7 of their 183 stable charges (4%).", "definitions": "Couplings are for H = S·A·I, with the state's whole spin S, and include the sign of the isotope's magnetic moment. The isotropic part a is the contact term. The axial part b is half of the dipolar principal value of largest size, so an axial tensor has a + 2b along its axis and a − b across it. At g = 2, 28.0 MHz splits a line by 1 mT. Vzz is the electric field gradient's principal value of largest size, and η is |Vxx − Vyy|/|Vzz|. In the methods other than HSE06, b and Vzz are from the principal values whose axes lie nearest to HSE06's. An atom's spin is the net spin, in electrons, of all the space that is nearer to it than to any other atom, so a vacancy's is shared among its neighbours. The parts by angular momentum are those within its PAW sphere, which misses much of a diffuse orbital and can take in some of a neighbour's. Places are in Å from the defect's middle. They and the axes are in the Cartesian frame of the primitive cell below. A small v is a vacancy.", "notes": ["Another state, with Sz = 0, was relaxed too, and in HSE06 lies 0.01 eV below this one, which is too close to tell which is the ground state. That one has opposed spins, and so is a mixture of spin states, whose own energies usually lie further apart."], "structure_in_HSE06": {"in_words": "One Mg lies 0.31 Å from a 4-fold site of C, with 1 O at 1.73 Å and 10 C at 1.83 to 2.59 Å. One O lies 0.48 Å from a 4-fold site of C, with 2 C at 1.42 Å and 1 Mg at 1.73 Å. Those two atoms are 1.73 Å apart.", "atoms_as_element_x_y_z_spin": ["Mg -0.37 0.69 -0.36 0.07", "O 0.37 -0.69 0.36 0.10", "C 1.23 -1.27 -0.60 0.01", "C -0.60 -1.27 1.23 0.01", "C -1.65 1.71 0.47 0.12", "C 0.46 1.70 -1.66 0.12", "C -1.58 -0.34 -1.59 0.44", "C 1.35 0.86 1.35 0.66"]}, "spin_on_all_atoms_by_element": {"HSE06": {"C": 1.83, "Mg": 0.07, "O": 0.1}, "DD-PBE0": {"C": 1.83, "Mg": 0.07, "O": 0.1}, "r²SCAN": {"C": 1.84, "Mg": 0.07, "O": 0.1}, "PBEsol": {"C": 1.82, "Mg": 0.07, "O": 0.1}}, "isotopes": {"¹⁷O": {"I": "5/2", "γ/2π_MHz/T": -5.774, "Q_barn": -0.0256, "natural_abundance_percent": 0.038, "tests_on_radicals": {"with s-like spin": {"all_electron_a_in_HSE06_MHz": -275, "VASP's_error_percent": {"HSE06": 3, "r²SCAN": 15, "PBEsol": 6}}, "with pure p spin": {"all_electron_a_in_HSE06_MHz": -58.8, "VASP's_error_percent": {"HSE06": 5, "r²SCAN": 69, "PBEsol": 19}}, "VASP's_error_in_b_in_HSE06_percent": 2}}, "²⁵Mg": {"I": "5/2", "γ/2π_MHz/T": -2.608, "Q_barn": 0.199, "natural_abundance_percent": 10.0, "tests_on_radicals": {"with s-like spin": {"all_electron_a_in_HSE06_MHz": -177, "VASP's_error_percent": {"HSE06": 0, "r²SCAN": -6, "PBEsol": 0}}, "VASP's_error_in_b_in_HSE06_percent": 1}}, "¹³C": {"I": "1/2", "γ/2π_MHz/T": 10.708, "natural_abundance_percent": 1.07, "tests_on_radicals": {"with s-like spin": {"all_electron_a_in_HSE06_MHz": 288, "VASP's_error_percent": {"HSE06": 1, "r²SCAN": 9, "PBEsol": 5}}, "with pure p spin": {"all_electron_a_in_HSE06_MHz": 83.2, "VASP's_error_percent": {"HSE06": 5, "r²SCAN": 40, "PBEsol": 19}}, "VASP's_error_in_b_in_HSE06_percent": 3}}}, "about_the_shells": "No symmetry was imposed on the runs. The approximate point group has those of the crystal's operations that keep the nearby atoms within 0.07 Å (0.2 Å in a flexible network, if its bonds match), and the main spins and their couplings within 15%, in HSE06 or on a mesh if one was run. Spins and tensors are averaged over it, since the supercell and its k-point often have less symmetry than the defect. Where they split like nuclei by more than that, the group found is too low. A shell is the nuclei of one element that lie about as far from the defect's middle and whose principal values match within about 5% of the largest, by symmetry or by chance. Its values are their mean, and its place, neighbours and axis are those of one of them. Only the defect's own atoms, those with the most spin and the most strongly coupled are given, and none that lies nearly as close to the defect's image in the next cell. The values are for one frozen structure, whose spin can be gathered on fewer atoms than ESR finds. A real centre that hops or tunnels between like distortions shows their average, and one on another of the host's sites may differ.", "approximate_point_group": "Cs", "shells": [{"nucleus": "¹⁷O", "count": 1, "role": "the defect's own", "place_Å": "0.37 -0.69 0.36", "from_the_nearest_atom_with_the_most_spin_Å": 2.08, "neighbours": "2 C at 1.42 Å and 1 Mg at 1.73 Å", "spin_on_each_atom": {"HSE06": 0.098, "DD-PBE0": 0.099, "r²SCAN": 0.097, "PBEsol": 0.104}, "spin_in_its_sphere_in_HSE06": {"s": 0.018, "p": 0.066}, "isotropic_a_MHz": {"HSE06": -87.5, "DD-PBE0": -88.1, "r²SCAN": -90.0, "PBEsol": -92.2}, "core's_part_of_a_in_HSE06_MHz": 4.62, "axial_b_MHz": {"HSE06": -7.44, "DD-PBE0": -7.46, "r²SCAN": -7.44, "PBEsol": -7.5}, "principal_values_in_HSE06_MHz": [-102, -80.6, -79.6], "axis_of_b_in_HSE06": "0.50 0.71 0.50", "quadrupole_coupling_eQVzz/h_MHz": {"HSE06": -12.4, "DD-PBE0": -12.3, "r²SCAN": -12.4, "PBEsol": -11.8}, "η_in_HSE06": 0.58}, {"nucleus": "²⁵Mg", "count": 1, "role": "the defect's own", "place_Å": "-0.37 0.69 -0.36", "from_the_nearest_atom_with_the_most_spin_Å": 2.43, "neighbours": "1 O at 1.73 Å and 10 C at 1.83 to 2.59 Å", "spin_on_each_atom": {"HSE06": 0.068, "DD-PBE0": 0.069, "r²SCAN": 0.066, "PBEsol": 0.075}, "spin_in_its_sphere_in_HSE06": {"s": -0.004, "p": 0.026, "d": 0.021}, "isotropic_a_MHz": {"HSE06": 5.12, "DD-PBE0": 3.51, "r²SCAN": 2.37, "PBEsol": -1.44}, "axial_b_MHz": {"HSE06": -2.4, "DD-PBE0": -2.34, "r²SCAN": -2.22, "PBEsol": -2.18}, "principal_values_in_HSE06_MHz": [7.95, 7.1, 0.32], "axis_of_b_in_HSE06": "0.39 0.83 0.39", "quadrupole_coupling_eQVzz/h_MHz": {"HSE06": 30.8, "DD-PBE0": 29.9, "r²SCAN": 29.8, "PBEsol": 27.3}, "η_in_HSE06": 0.4}, {"nucleus": "¹³C", "count": 1, "role": "the one with the most spin in HSE06", "place_Å": "1.35 0.86 1.35", "neighbours": "3 C at 1.49 to 1.50 Å and 1 Mg at 2.43 Å", "spin_on_each_atom": {"HSE06": 0.658, "DD-PBE0": 0.644, "r²SCAN": 0.659, "PBEsol": 0.59}, "spin_in_its_sphere_in_HSE06": {"s": 0.034, "p": 0.42}, "isotropic_a_MHz": {"HSE06": 72.6, "DD-PBE0": 66.9, "r²SCAN": 96.3, "PBEsol": 51.3}, "core's_part_of_a_in_HSE06_MHz": -46.1, "axial_b_MHz": {"HSE06": 38.6, "DD-PBE0": 38.1, "r²SCAN": 39.9, "PBEsol": 34.9}, "principal_values_in_HSE06_MHz": [150, 34.2, 33.8], "axis_of_b_in_HSE06": "0.57 0.60 0.57"}, {"nucleus": "¹³C", "count": 1, "place_Å": "-1.58 -0.34 -1.59", "from_the_nearest_atom_with_the_most_spin_Å": 4.31, "neighbours": "3 C at 1.49 to 1.50 Å and 1 Mg at 2.01 Å", "spin_on_each_atom": {"HSE06": 0.438, "DD-PBE0": 0.413, "r²SCAN": 0.399, "PBEsol": 0.349}, "spin_in_its_sphere_in_HSE06": {"s": 0.024, "p": 0.277}, "isotropic_a_MHz": {"HSE06": 55.8, "DD-PBE0": 50.4, "r²SCAN": 58.3, "PBEsol": 38.0}, "core's_part_of_a_in_HSE06_MHz": -29.5, "axial_b_MHz": {"HSE06": 25.6, "DD-PBE0": 24.3, "r²SCAN": 24.1, "PBEsol": 20.4}, "principal_values_in_HSE06_MHz": [107, 30.3, 30.0], "axis_of_b_in_HSE06": "0.57 0.60 0.57"}, {"nucleus": "¹³C", "count": 2, "place_Å": "3.00 2.48 1.20", "from_the_nearest_atom_with_the_most_spin_Å": 2.32, "neighbours": "4 C at 1.53 to 1.55 Å", "spin_on_each_atom": {"HSE06": 0.043, "DD-PBE0": 0.043, "r²SCAN": 0.044, "PBEsol": 0.043}, "spin_in_its_sphere_in_HSE06": {"s": 0.006, "p": 0.024}, "isotropic_a_MHz": {"HSE06": 21.7, "DD-PBE0": 21.2, "r²SCAN": 23.4, "PBEsol": 20.0}, "core's_part_of_a_in_HSE06_MHz": -2.21, "axial_b_MHz": {"HSE06": 2.63, "DD-PBE0": 2.62, "r²SCAN": 2.71, "PBEsol": 2.57}, "principal_values_in_HSE06_MHz": [26.9, 19.1, 19.0], "axis_of_b_in_HSE06": "0.62 0.60 0.51"}, {"nucleus": "¹³C", "count": 2, "place_Å": "-1.65 1.71 0.47", "from_the_nearest_atom_with_the_most_spin_Å": 3.23, "neighbours": "3 C at 1.48 to 1.51 Å and 1 Mg at 1.83 Å", "spin_on_each_atom": {"HSE06": 0.115, "DD-PBE0": 0.119, "r²SCAN": 0.12, "PBEsol": 0.123}, "spin_in_its_sphere_in_HSE06": {"s": 0.005, "p": 0.077}, "isotropic_a_MHz": {"HSE06": 11.0, "DD-PBE0": 9.88, "r²SCAN": 11.3, "PBEsol": 7.05}, "core's_part_of_a_in_HSE06_MHz": -8.36, "axial_b_MHz": {"HSE06": 7.37, "DD-PBE0": 7.55, "r²SCAN": 7.82, "PBEsol": 7.57}, "principal_values_in_HSE06_MHz": [25.7, 3.83, 3.46], "axis_of_b_in_HSE06": "-0.49 0.64 0.59"}, {"nucleus": "¹³C", "count": 2, "place_Å": "-3.27 -2.02 -1.47", "from_the_nearest_atom_with_the_most_spin_Å": 6.13, "neighbours": "4 C at 1.53 to 1.55 Å", "spin_on_each_atom": {"HSE06": 0.035, "DD-PBE0": 0.033, "r²SCAN": 0.034, "PBEsol": 0.031}, "spin_in_its_sphere_in_HSE06": {"s": 0.004, "p": 0.023}, "isotropic_a_MHz": {"HSE06": 12.4, "DD-PBE0": 11.7, "r²SCAN": 13.0, "PBEsol": 10.2}, "core's_part_of_a_in_HSE06_MHz": -2.31, "axial_b_MHz": {"HSE06": 2.41, "DD-PBE0": 2.33, "r²SCAN": 2.42, "PBEsol": 2.11}, "principal_values_in_HSE06_MHz": [17.2, 9.98, 9.91], "axis_of_b_in_HSE06": "0.62 0.62 0.49"}, {"nucleus": "¹³C", "count": 1, "place_Å": "-3.26 -0.22 -3.27", "from_the_nearest_atom_with_the_most_spin_Å": 6.61, "neighbours": "4 C at 1.53 to 1.55 Å", "spin_on_each_atom": {"HSE06": 0.033, "DD-PBE0": 0.032, "r²SCAN": 0.033, "PBEsol": 0.029}, "spin_in_its_sphere_in_HSE06": {"s": 0.004, "p": 0.022}, "isotropic_a_MHz": {"HSE06": 12.1, "DD-PBE0": 11.5, "r²SCAN": 12.9, "PBEsol": 10.0}, "core's_part_of_a_in_HSE06_MHz": -2.17, "axial_b_MHz": {"HSE06": 2.2, "DD-PBE0": 2.13, "r²SCAN": 2.21, "PBEsol": 1.91}, "principal_values_in_HSE06_MHz": [16.5, 9.97, 9.82], "axis_of_b_in_HSE06": "0.60 0.53 0.60"}], "zero_field_splitting": {"about": "It's for H = D(Sz² − S(S+1)/3) + E(Sx² − Sy²), and has only the electrons' magnetic dipole interaction, in one spin-polarised determinant. That leaves out spin–orbit coupling, which matters beside heavier atoms, or where two spins share one atom or a diatomic. It isn't corrected for spin contamination, which can change it by tens of per cent. A D or an E under about 150 MHz can be wholly the supercell's, and where E is near D/3, D's sign means little. Unless symmetry makes it zero, a small E beside a large D is rough, and is given only as a bound. It missed its check against 8 measured centres in diamond, SiC and h-BN: HSE06's median error in D's size was 42%, with 6 too large, and PBEsol's was 23%.", "D_MHz": {"HSE06": -3112, "DD-PBE0": -2854, "r²SCAN": -3163, "PBEsol": -2315}, "size_of_E_MHz": {"HSE06": 253, "DD-PBE0": 239, "r²SCAN": 232, "PBEsol": 199}, "axis_in_HSE06": "0.64 0.43 0.64"}, "agreement_between_methods": {"about": "Each is against HSE06. The overlap is 1 − Σ|s − s′|/Σ(|s| + |s′|) over all atoms, and is 1 where their spins are the same. The counts and the mean are over the shells above that have a principal value of 5 MHz or more in HSE06, and the mean is of the changes' sizes, in the principal value whose axis lies nearest to that of HSE06's largest.", "DD-PBE0": {"overlap_of_the_atoms'_spins": 0.98, "shells_with_the_same_sign_of_a": "8 of 8", "same_strongest_shell": true, "mean_change_in_the_largest_principal_value_percent": 6}, "r²SCAN": {"overlap_of_the_atoms'_spins": 0.97, "shells_with_the_same_sign_of_a": "8 of 8", "same_strongest_shell": true, "mean_change_in_the_largest_principal_value_percent": 10}, "PBEsol": {"overlap_of_the_atoms'_spins": 0.92, "shells_with_the_same_sign_of_a": "7 of 8", "same_strongest_shell": true, "mean_change_in_the_largest_principal_value_percent": 24}}, "host_crystal": {"space_group": "Fd-3m", "primitive_cell_Å": ["0.0000 1.7799 -1.7799", "-1.7799 -1.7799 0.0000", "0.0000 1.7799 1.7799"], "supercell_matrix": [[-3, 0, 3], [-3, 0, -3], [-3, -6, -3]], "nearest_image_Å": 10.7}, "run_times": ["a rough start in PBEsol or PBEsol+U, an HSE06 relaxation, and the couplings in HSE06 and then in the three other methods, in VASP (216 atoms): 3,429 s on 16 vCPUs (AMD EPYC).", "a rough start in PBEsol or PBEsol+U and an HSE06 relaxation of the other state, in VASP (216 atoms): 2,218 s on 16 vCPUs (AMD EPYC)."]}